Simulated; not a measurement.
{"formula": "C12H6Li2O4", "space_group": "P2_1/c", "property": "Seebeck coefficient against doping and temperature", "of": {"carriers": "holes"}, "method": {"name": "Boltzmann equation at a constant relaxation time, on r²SCAN's bands with spin–orbit coupling and without rVV10", "program": "The DFT code and BoltzTraP2 26.3.1", "known_error": "In our only tests with gaps over 1 eV in r²SCAN, on three oxides and TiCoSb, whose gaps reach 2.2 eV, it fell short of all 14 measured coefficients, typically by a third. Our checks add no k-points between the lines that a note describes, so a value can occasionally be off by several times what they show, above all where many bands cross near an edge, as in a supercell."}, "notes": ["Each mass is that of one parabolic band with as many holes and the same conductivity or Seebeck coefficient.", "While one sign of carrier conducts, the coefficient depends on how the relaxation time changes with energy, and not on its length. The second set of values has scattering in proportion to the density of states, which in doped crystals missed measurements by more, nearly always falling short, and sometimes had the wrong sign.", "The highest power factor is sought among the dopings of 10¹⁷ to 10²¹ per cm³ that give the coefficient the carriers' own sign, and leave the Fermi level within 0.5 eV of the gap.", "Doping only moves the Fermi level in the static crystal's bands, which is crude at 10²¹ per cm³. Phonon drag and polarons are left out, and whether the crystal can be so doped or so heated isn't calculated.", "The remaining notes are on the crystal's structure and ground state.", "The gap in r²SCAN+rVV10 is typically 20 to 30% too narrow, by our tests."], "caution": "Some of these results are doubtful; see the notes after them.", "structure": {"cell": {"a": 10.192, "b": 5.347, "c": 8.355, "beta": 100.76}, "sites": [["Li", "4e", 0.014, 0.1144, 0.147], ["H", "4e", 0.2732, 0.1774, 0.208], ["H", "4e", 0.2979, 0.6449, 0.4416], ["H", "4e", 0.497, 0.0545, 0.1673], ["C", "4e", 0.1401, 0.611, 0.1127], ["C", "4e", 0.2713, 0.5258, 0.0759], ["C", "4e", 0.3281, 0.2032, 0.6391], ["C", "4e", 0.3415, 0.6792, 0.9892], ["C", "4e", 0.4533, 0.2288, 0.1177], ["C", "4e", 0.4711, 0.6146, 0.9668], ["O", "4e", 0.0776, 0.0351, 0.6913], ["O", "4e", 0.1005, 0.6716, 0.5683]], "relaxed_in": "r²SCAN+rVV10", "starting_structure": "a measured one from the Crystallography Open Database"}, "values": {"net_doping_per_cm3": [1e+18, 1e+19, 1e+20, 1e+21], "seebeck_coefficient_microvolt_per_K": {"300 K": [714, 516, 317, 118], "600 K": [753, 554, 355, 150], "900 K": [766, 568, 369, 163]}, "seebeck_coefficient_with_scattering_by_density_of_states_microvolt_per_K": {"300 K": [720, 522, 324, 138], "600 K": [769, 571, 372, 169], "900 K": [779, 581, 382, 175]}, "seebeck_coefficient_by_axis_microvolt_per_K": {"best conducting": {"300 K": [722, 524, 326, 126], "600 K": [759, 561, 362, 156], "900 K": [771, 573, 373, 167]}, "second": {"300 K": [678, 479, 279, 69], "600 K": [710, 511, 312, 104], "900 K": [728, 530, 331, 124]}, "third": {"300 K": [null, null, null, null], "600 K": [null, null, null, null], "900 K": [null, null, null, null]}}, "conductivity_over_relaxation_time_1e18_per_ohm_m_s": {"300 K": [0.0081, 0.081, 0.8, 7.4], "600 K": [0.0069, 0.068, 0.68, 6.3], "900 K": [0.0059, 0.059, 0.58, 5.4]}, "conductivity_over_relaxation_time_by_axis_1e18_per_ohm_m_s": {"best conducting": {"300 K": [0.02, 0.2, 2.0, 19], "600 K": [0.018, 0.18, 1.8, 17], "900 K": [0.016, 0.16, 1.6, 15]}, "second": {"300 K": [0.0046, 0.045, 0.44, 3.1], "600 K": [0.0028, 0.028, 0.27, 2.1], "900 K": [0.0019, 0.019, 0.19, 1.5]}, "third": {"300 K": [null, null, null, null], "600 K": [null, null, null, null], "900 K": [null, null, null, null]}}, "fermi_level_below_the_valence_band_top_eV": {"300 K": [-0.16, -0.1, -0.04, 0.04], "600 K": [-0.37, -0.25, -0.13, 0.01], "900 K": [-0.58, -0.4, -0.22, -0.02]}, "conductivity_mass_in_electron_masses": {"300 K": [3.5, 3.5, 3.5, 3.8], "600 K": [4.1, 4.1, 4.1, 4.5], "900 K": [4.8, 4.8, 4.8, 5.2]}, "seebeck_mass_in_electron_masses": {"300 K": [5.5, 5.5, 5.4, 4.4], "600 K": [3.7, 3.7, 3.7, 3.1], "900 K": [2.8, 2.8, 2.7, 2.3]}, "highest_power_factor_over_relaxation_time_1e10_W_per_m_K2_s": {"300 K": 12, "600 K": 15, "900 K": 15}, "doping_at_that_power_factor_per_cm3": {"300 K": 5e+20, "600 K": 6e+20, "900 K": 7e+20}, "seebeck_coefficient_at_that_power_factor_microvolt_per_K": {"300 K": 181, "600 K": 193, "900 K": 195}, "gap_of_these_bands_eV": 2.65}, "ground_state": {"method": "r²SCAN+rVV10", "program": "dft", "energy_above_hull_meV_per_atom": 140, "magnetic_order": "none"}, "notes_on_the_results": {"notes": ["The bands have a gap of 2.65 eV, against a gap of 2.65 eV without spin–orbit coupling.", "Within 0.3 eV of their top, the valence bands have maxima at the zone-boundary point k = (0.5, 0.5, −0.5) (one valley, shared by 2 bands). Here k is in the reciprocal axes of the conventional cell. Valleys with a barrier of under 15 meV between them count as one. Where two bands cross, the interpolation can make the crossing look like a valley.", "The sums count the calculated bands' states within 1.2 eV of the band edges, with BoltzTraP2's limit on the Fermi function's argument (fd._FD_XMAX) set to 60. For the second set, our script finds the mean squared velocity at each energy in bins of 0.005 meV, on up to eight randomly shifted k-meshes.", "BoltzTraP2 interpolated the bands from 399 k-points that symmetry leaves distinct, and misses further points near the edges by about 2 meV. The crystal's lattice planes lie up to 10.0 Å apart, so each k-point near a band edge was put on a line of 12 across the zone, at right angles to those planes. As a check, the sums were repeated with lines of half as many, and with a Fourier series that is smoother from one line to the next, each time with other random shifts. That changes the given tables of Seebeck coefficients and conductivities by 5% or less, with a coefficient's size taken as at least 86 μV/K and at most 500. Any that it changes by over 5%, or doesn't give, is null, as is an axis's coefficient wherever its conductivity is. So is any mass or power factor that rests on one, or itself changes by over 10%, or whose best doping isn't settled.", "The values without an axis are for grains of all orientations side by side. In so low a symmetry the axes are the conductivity's principal ones, which are found anew at each doping and temperature. It can conduct under 5% as well along the third as it does at best, so the coefficient there is of little use.", "The remaining notes are on the crystal's structure and ground state.", "Its volume ends 5% smaller than in the measured structure from which it began."]}, "run_times": {"this_property": ["r²SCAN single point, 2 runs (48 atoms): 7 s (24 k-points) and 11 s (96 k-points) on 16 vCPUs (AMD EPYC).", "r²SCAN single point with band energies, 3 runs (48 atoms, 24 k-points): from 14 s (bands at 48 k-points) to 15 s (bands at 74 k-points) on 16 vCPUs (AMD EPYC), summing to 43 s.", "r²SCAN+SOC single point with band energies, 3 runs (48 atoms, 24 k-points): from 29 s (bands at 33 k-points) to 61 s (bands at 118 k-points) on 16 vCPUs (Intel Xeon), summing to 2.2 min.", "r²SCAN+SOC single point with band energies, 2 runs (48 atoms, 24 k-points, bands at 134 k-points): 2.7 to 3.5 min each on 16 vCPUs (Intel Xeon).", "BoltzTraP2, band interpolation and Boltzmann transport, 3 runs (48 atoms, 12 bands): from 8 s to 10 s (both of those: 399 irreducible k-points) on 4 vCPUs (AMD EPYC), summing to 27 s.", "BoltzTraP2, band interpolation and search for valleys (48 atoms, 12 bands, 137 irreducible k-points): 2 s on 4 vCPUs (Intel Xeon).", "Together these used 2.5 vCPU-hours."]}}